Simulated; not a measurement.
{"formula": "Ca3Au2Sn2", "space_group": "C2/m", "property": "band gap", "method": {"name": "HSE06, without phonons or spin–orbit coupling", "program": "dft", "known_error": "In our tests HSE06 closed several narrow gaps, of up to 0.3 eV, and an optical one of 0.75 eV. A zero can also be false where the real crystal has a lower symmetry."}, "structure": {"cell": {"a": 11.4, "b": 4.549, "c": 7.641, "beta": 107.49}, "sites": [["Ca", "2a", 0, 0, 0], ["Ca", "4i", 0.1716, 0, 0.6532], ["Au", "4i", 0.3203, 0, 0.0686], ["Sn", "4i", 0.4542, 0, 0.6575]], "relaxed_in": "r²SCAN", "starting_structure": "a calculated one from the Alexandria database"}, "values": {"band_gap_eV": 0.0, "band_gap_with_spin_orbit_eV": null}, "ground_state": {"method": "r²SCAN", "program": "dft", "energy_above_hull_meV_per_atom": 40, "band_gap_eV": 0.0, "band_gap_with_spin_orbit_eV": 0.0, "magnetic_order": "none"}, "notes_on_the_results": {"notes": ["HSE06 with spin–orbit coupling wasn't run, since so plain a metal would have no gap with it either."]}, "run_times": {"this_property": ["HSE06 single point with band energies (7 atoms, 100 k-points, bands at 6 k-points): 32 s on 16 vCPUs (AMD EPYC)."]}}